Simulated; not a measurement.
{"formula": "BaTa2N4", "space_group": "Cc", "property": "large polarons", "method": {"name": "r²SCAN, by Fröhlich's model and Feynman's solution of it, from the band masses, the Born charges and the vibrations at Γ", "program": "dft", "known_error": "In our tests on six simple semiconductors and halides, the electrons' coupling lay within 20% of the value that follows from measurements in five (listed by Devreese, arXiv:cond-mat/0004497) and was half of it in CuCl (whose measured phonon we took from memory), and holes, edges of d or f bands and compounds of Pb, Bi or Po weren't tested."}, "notes": ["Spin–orbit coupling is left out. Where an edge is made of the levels of Ta, other than s levels, it can change that carrier's mass severalfold, and the other values change with the mass.", "Masses are in electron masses, at the polar phonons' energy from each band edge, and α is the Fröhlich coupling. The model leaves out short-range forces, which can trap a carrier whatever its α.", "Here k is in the reciprocal vectors of the cell that is given.", "The remaining notes are on the crystal's structure and ground state.", "The gap in r²SCAN is typically 20 to 30% too narrow, by our tests."], "caution": "Some of these results are doubtful; see the notes after them.", "values": {"electron_frohlich_coupling": null, "electron_polaron_binding_meV": null, "electron_polaron_mass_m_e": null, "hole_frohlich_coupling": 3.81, "hole_polaron_binding_meV": 201, "hole_polaron_mass_m_e": 9.5, "mean_longitudinal_polar_phonon_meV": 50}, "structure": {"cell": {"a": 8.543, "b": 13.991, "c": 6.14, "beta": 132.33}, "sites": [["Ba", "4a", 0, 0.1111, 0], ["Ta", "4a", 0.0827, 0.4337, 0.7185], ["Ta", "4a", 0.266, 0.2245, 0.7566], ["N", "4a", 0.0222, 0.2399, 0.3421], ["N", "4a", 0.1903, 0.4821, 0.5446], ["N", "4a", 0.2236, 0.3175, 0.9411], ["N", "4a", 0.2824, 0.0967, 0.9079]], "relaxed_in": "r²SCAN", "starting_structure": "a calculated one from the Alexandria database"}, "ground_state": {"method": "r²SCAN", "program": "dft", "energy_above_hull_meV_per_atom": 34, "magnetic_order": "none"}, "notes_on_the_results": {"notes": ["ε∞ is 5.19 and ε₀ is 11.8, and 1/ε∞ − 1/ε₀, as a mean over directions, is 0.108. The longitudinal polar modes that screen most lie between 10 and 110 meV. One mean stands for them only roughly.", "Electrons, at a point near k = (0.05, 0, 0.43): the conductivity mass is 1.6, and α uses ⟨√m⟩² = 1.9. Summed over the polar modes, α is 2.72, and with a mean phonon of 51 meV the length √(ħ/2mω) is 6.3 Å. The polaron is bound by 144 meV, and its mass is 3.5. With the band's anisotropy, the coupling is taken to add to the polaron's mass as α = 3.57 would in a round band. By direction and band, the masses run from about 0.87 to 8.6 or more, so one mass stands for them only roughly. None of these numbers for the electrons counts as a value, since in r²SCAN another valley at a point near k = (0.42, 0, −0.44), or a flat stretch of the band, lies within 0.05 eV of their edge, and the model leaves that out.", "Holes, at Γ: the conductivity mass is 3.0, and α uses ⟨√m⟩² = 3.5. Summed over the polar modes, α is 3.81, and with a mean phonon of 50 meV the length √(ħ/2mω) is 4.6 Å. The polaron is bound by 201 meV, and its mass is 9.5. With the band's anisotropy, the coupling is taken to add to the polaron's mass as α = 4.52 would in a round band. By direction and band, the masses run from about 1.5 to 6.6 or more, so one mass stands for them only roughly. So heavy a carrier, with so short a length, may really be a small polaron, which this model doesn't describe.", "The remaining notes are on the crystal's structure and ground state.", "The crystal lies 34 meV per atom above another structure of this formula, one from the Materials Project in space group Pa-3."]}, "run_times": {"this_property": ["r²SCAN DFPT Γ-point phonons, permittivity and Born charges with their ground state (14 atoms, 32 k-points, further k-points of its own for the field's response): 33 s on 16 vCPUs (AMD EPYC).", "r²SCAN single point with band energies, 2 runs (14 atoms, 32 k-points): 24 s (bands at 197 k-points) and 29 s (bands at 105 k-points) on 16 vCPUs (Intel Xeon).", "r²SCAN single point with band energies, 3 runs (14 atoms, 32 k-points): from 11 s (bands at 1 k-point) to 18 s (bands at 20 k-points) on 4 vCPUs (Intel Xeon), summing to 41 s.", "Together these used 26 vCPU-minutes."]}}